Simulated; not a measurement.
{"formula": "Nb2Rh4Zn3", "space_group": "C2/m", "property": "vacancy", "of": {"defect": "Rh vacancy", "site": ["Rh", "4i", 0.3378, 0, 0.1094], "charge": 0}, "method": {"name": "r²SCAN supercell, relaxed in a fixed cell", "program": "dft", "known_error": "In 25 pure metals the vacancy's energy was 0.3 eV from the measured one on average and up to 1.1 eV off; no alloy or metallic compound was checked, and of magnetic compounds only two oxides, whose O vacancies were 0.3 and 0.9 eV too high."}, "notes": ["It is in a supercell of 72 atoms that repeats every 10.3 Å.", "In the compound the chemical potential of Rh is at most its element's, and wherever it is lower, the vacancy costs less by as much.", "An element's sites are numbered in the order in which the structure lists them."], "values": {"formation_energy_with_its_atom_put_in_its_element_eV": 2.28, "the_same_with_no_atom_moved_eV": 2.47, "element_as": "fcc Rh (space group Fm-3m)", "change_of_net_moment_muB": 0.0}, "structure": {"cell": {"a": 8.266, "b": 3.946, "c": 8.19, "beta": 102.52}, "sites": [["Nb", "4i", 0.3277, 0, 0.7803], ["Rh", "4i", 0.0126, 0, 0.332], ["Rh", "4i", 0.3378, 0, 0.1094], ["Zn", "2a", 0, 0, 0], ["Zn", "4i", 0.3433, 0, 0.4435]], "relaxed_in": "r²SCAN", "starting_structure": "a calculated one from the Alexandria database"}, "ground_state": {"method": "r²SCAN", "program": "dft", "energy_above_hull_meV_per_atom": 55, "magnetic_order": "none"}, "notes_on_the_results": {"notes": ["Of the sites that DFT relaxed, the cheapest is Rh2.", "Relaxing moves the nearest atoms: 4 Zn by 0.05 Å inwards on average; 4 Nb by 0.09 Å inwards on average; 4 Rh by 0.02 Å outwards.", "A learned potential (PET-OMat) gave DFT its first guesses, and found no other low minimum by pushing the atoms around this vacancy. Also relaxed: Rh1, 0.08 eV higher (its largest move is Zn's 0.09 Å)."]}, "run_times": {"this_property": ["The learned potential PET-OMat, relaxations of a supercell with a vacancy (71 atoms, 2 defect positions): 34 s on 16 vCPUs (AMD EPYC).", "r²SCAN relaxation in a fixed cell, 3 runs (24 k-points, 4 steps): from 54 s (72 atoms) to 2.0 min (71 atoms) on 16 vCPUs, summing to 4.0 min.", "r²SCAN single point, 9 runs: from 11 s (9 atoms, 1,152 k-points) to 3.8 min (71 atoms, 144 k-points) on 16 vCPUs, summing to 15 min.", "r²SCAN single point (9 atoms, 192 k-points): 39 s on 4 vCPUs (Intel Xeon).", "Together these used 5.3 vCPU-hours.", "Its runs, timed or not, include those on the perfect crystal, but not any shared ones behind its element's energy."]}}